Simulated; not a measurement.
{"fragment": "Ir", "formula": "Ir", "covered_by": "B*, 24 in the cell, or 23.3 a nm²", "face": "Ir(111)", "about": "Part of a network of reactions for the thermal atomic layer deposition of Ir on itself. The slab was cut from the crystal at rev-vdW-DF2's lattice (a = 3.859 Å), and is 11.1 Å thick, with its lowest 67% of atoms held. In rev-vdW-DF2's tests of this slab with Cl, CO and an adatom, a finer k-mesh than the energies' moved an energy of adsorption by up to 0.02 eV (1.0%), a wider cell (where the site was the same) by 0.05 eV (2.3%), and more held layers by 0.06 eV (2.9%), where the percentages are of those energies' mean size.", "method": "Plane-wave PAW DFT in our DFT code. rev-vdW-DF2 made the structures and vibrations, from starts that learned potentials proposed, and r²SCAN+rVV10, optB88-vdW and RPBE are single points on those structures. optB88-vdW is close kin to rev-vdW-DF2, so their agreement shows little. RPBE has no dispersion, so it binds large fragments too weakly, to the slab and to each other. A star marks what is adsorbed. Energies are electronic, with no zero-point energy unless they say so. PET-MAD ran with D3 dispersion. The slab is Ir96, with its lowest 64 atoms held, in a cell of 1.03 nm² by 27.5 Å, with a dipole correction. Its k-mesh is 2×2 shifted for structures and 3×3 shifted for energies, which are extrapolated from a Gaussian smearing of 0.2 eV. Each energy had a search for lower electronic states. rev-vdW-DF2's also tested for a magnet, and the other methods have spin only where it found one. In a bond or a structure the slab's atoms are marked (s) and the layer's (l), and z is from the slab's highest atom under the layer alone. Atoms count as bonded within 1.22 times the sum of their covalent radii plus 0.1 Å, and hollows of different stacking aren't told apart. Wavenumbers are with the slab held still, so by the reduced mass the stretch of a bond to one of its atoms is too low, by up to about half where that atom is much the lighter. The layer is held still too, so the stretch of a heavy atom's bond to one of its light atoms can be several times too low. The layer serves as the surface. Its atoms stay near their places in the lowest arrangement found in which all touch the slab, and none of the slab's moves by over about 1.8 Å. Each energy is taken against that layer alone. Whatever the equation names is added to the whole layer. Whether such a layer would form, or last at a process's temperature, isn't tested here.", "the_layer_alone_in_rev-vdW-DF2": {"copies_by_their_bonds": {"B to 3 Ir": 10, "B to 2 Ir": 8, "B to 1 Ir": 5, "no bond to the slab": 1}, "contacts_of_bonding_length_between_copies": {"B–B": 40}}, "known_errors": ["Against 9 binding energies of H, O and small molecules on Ru, Rh and Ir, derived from measurements, the mean absolute error was 0.33 eV (29% of the mean size) in rev-vdW-DF2, 0.49 (43%) in r²SCAN+rVV10, 0.33 (29%) in optB88-vdW and 0.29 (25%) in RPBE. In rev-vdW-DF2, all of them were too strong. RPBE's error is mostly that of NH₃ and two alkanes, which it binds too weakly or not at all. In rev-vdW-DF2, 7 differences between them of over 0.2 eV (0.61 on average) were 25% off, and 100% had the right sign. So rev-vdW-DF2 missed our pass mark (0.2 eV and 25%, with differences under 50% off and 85% right in sign). Trends between faces are barely tested. No measured case had a halogen, a precursor or a large ligand, or was on Mo or a compound.", "That check is of clean faces. Among spectators only two values were checked, water's binding among O on Ru and CO's barrier to burning among O on Rh (with 0.44 of a layer, against the measured 0.5), and the mean absolute error was 0.18 eV (20% of the mean size) in rev-vdW-DF2, 0.33 (37%) in r²SCAN+rVV10, 0.18 (21%) in optB88-vdW and 0.27 (30%) in RPBE. These are too few for a pass.", "A lower arrangement may exist. A fragment that is no step's reactant has seldom had such a start.", "Of 161 random states and tops on covered faces, a search twice as long from another seed found one lower by over 0.1 eV for 29 (18%), by 1.12 eV at most, and only a higher one for 25. It found one for 1 of the 2 that had none.", "In 14 random cases with no spin in the narrower cells, VASP's r²SCAN+rVV10 gave the saddles' heights over their two ends within 0.008 eV of this program's on average (1.0% of their mean size), and 0.04 eV at worst."], "search": "The learned potential PET-MAD relaxed 32 starts. Another learned potential relaxed the lowest again, with more starts. DFT relaxed 3 of the proposed structures.", "reaction": "Ir(solid) → Ir*", "its_energy_eV": {"covered": {"rev-vdW-DF2": 0.07, "r²SCAN+rVV10": 0.18, "optB88-vdW": 0.04, "RPBE": -0.01, "range": "0.19 eV, of values near zero (0.14 eV without RPBE)", "signs": "too near zero to tell"}, "clean": {"rev-vdW-DF2": 1.83, "r²SCAN+rVV10": 1.93, "optB88-vdW": 1.73, "RPBE": 1.72}}, "rise_from_the_clean_face_eV": {"rev-vdW-DF2": -1.76, "r²SCAN+rVV10": -1.75, "optB88-vdW": -1.69, "RPBE": -1.73, "range": "0.07 eV, 4% of their mean size (0.07 eV without RPBE)", "signs": "agree"}, "in_rev-vdW-DF2": {"bonded": "Ir to 6 B and 2 Ir", "bonded_on_the_clean_face": "Ir to 3 Ir", "bonds_to_the_slab_Å": {"Ir1–B(l)": [2.13, 2.14, 2.21, 2.23, 2.24, 2.28], "Ir1–Ir(s)": [2.61, 3.04]}, "bader_charge_e": -0.13, "work_function_eV": {"the_layer_alone": 5.17, "with_it": 5.07}, "wavenumbers_cm-1": "104 154 163", "structure_Å": "Ir1 0.00 0.00 2.00; Ir(s) 0.05 -0.48 -0.56; Ir(s) -1.40 1.86 0.04; B(l) -0.89 -2.01 1.62; B(l) -2.01 -0.70 1.79; B(l) 0.93 -1.98 1.70; B(l) 0.69 2.17 1.84; B(l) 2.04 -0.55 1.76; B(l) 1.92 1.15 2.15"}, "run_times": ["a search for a fragment's layers with the learned potential PET-MAD (120 atoms): 2,383 s on 16 vCPUs (AMD EPYC).", "anneals by molecular dynamics, and relaxations with a learned potential, and not DFT (120 atoms): 101 s on one shared H100.", "relaxations with a learned potential, and not DFT, 2 runs (120 to 121 atoms): 3 to 8 s each on one shared H100.", "rev-vdW-DF2 relaxation of a slab in our DFT code, 8 runs (120 to 121 atoms): 115 to 282 s each on 16 vCPUs (AMD EPYC, Intel Xeon).", "rev-vdW-DF2 single point on a slab in our DFT code, with a search for lower electronic states, 4 runs (120 to 121 atoms): 58 to 789 s each on 16 vCPUs (AMD EPYC, Intel Xeon).", "a search for a fragment's poses with the learned potential PET-MAD (121 atoms): 160 s on 16 vCPUs (AMD EPYC).", "r²SCAN+rVV10 single point on a slab in our DFT code, with a search for lower electronic states, 2 runs (120 to 121 atoms): 257 to 259 s each on 16 vCPUs (AMD EPYC).", "optB88-vdW single point on a slab in our DFT code, with a search for lower electronic states, 2 runs (120 to 121 atoms): 72 to 90 s each on 16 vCPUs (AMD EPYC).", "RPBE single point on a slab in our DFT code, with a search for lower electronic states, 2 runs (120 to 121 atoms): 62 to 167 s each on 16 vCPUs (AMD EPYC, Intel Xeon).", "rev-vdW-DF2 force constants of an adsorbate by finite differences in our DFT code (121 atoms): 190 s on 16 vCPUs (AMD EPYC)."]}